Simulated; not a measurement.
{"formula": "Ca3Pd4Si4", "space_group": "Immm", "property": "Bader charges", "method": {"name": "r²SCAN, with Bader's analysis of the density", "program": "our DFT code", "known_error": "In our tests on over 100 crystals, our DFT code's and VASP's mean charges of an element differed by 0.01 e in the median, and by about 0.3 e at most, in perchlorates, where our DFT code's match a calculation with all the electrons."}, "notes": ["Sites are numbered by element in the order of the structure's list, and are given only where an element's atoms differ by 0.05 e or more.", "A Bader charge is not an oxidation state: in a salt it's usually smaller, and in an alloy it also counts how the atoms share the space.", "Our own script averages the atoms' charges, and gives any maximum of the density on a bond between two like atoms of a non-metal or metalloid to those atoms.", "Electrons between the atoms, as in an electride, count as an atom's unless the density has a maximum there."], "values": {"mean_charges_e": {"Ca": 1.44, "Pd": -1.03, "Si": -0.04}, "charges_of_unlike_sites_e": {"Pd1": -0.85, "Pd2": -1.22, "Si1": -0.42, "Si2": 0.33}, "mean_basin_volumes_Å3": {"Ca": 13.6, "Pd": 23.5, "Si": 19.3}}, "structure": {"cell": {"a": 4.171, "b": 4.238, "c": 24.012}, "sites": [["Ca", "2a", 0, 0, 0], ["Ca", "4j", 0.5, 0, 0.1448], ["Pd", "4i", 0, 0, 0.248], ["Pd", "4j", 0.5, 0, 0.4014], ["Si", "4i", 0, 0, 0.4519], ["Si", "4j", 0.5, 0, 0.3022]], "relaxed_in": "r²SCAN", "starting_structure": "a calculated one from the Alexandria database"}, "ground_state": {"method": "r²SCAN", "program": "our DFT code", "energy_above_hull_meV_per_atom": 18, "magnetic_order": "none"}, "run_times": {"this_property": ["Our DFT code, r²SCAN single point with Bader charges (11 atoms, 480 k-points): 12 s on 16 vCPUs (AMD EPYC)."]}}